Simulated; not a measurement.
{"molecule": "Ru(CO)(PH3)", "what": "How carbonyl(phosphine)ruthenium ionises, takes up an electron and breaks into ions, in the gas", "formula": "CH3OPRu", "ligands": {"CO": "carbonyl", "PH3": "phosphine"}, "about": "Each species is calculated as one molecule in vacuum, in its lowest form found. Molecules are chosen to fill series, and some have never been made.", "series": ["The ions of M(CO)(PH3), in the gas", "The ions of Ru(CO)L (L neutral), in the gas", "The ions of Ru(CO)ₙ(PH3), in the gas", "Ions by the loss of CO from M(CO)(PH3), in the gas", "Ions by the loss of CO from Ru(CO)L (L neutral), in the gas", "Ions by the loss of CO from Ru(CO)ₙ(PH3), in the gas", "Ions by the loss of PH3 from M(CO)(PH3), in the gas", "Ions by the loss of L from Ru(CO)L (L neutral), in the gas", "Ions by the loss of PH3 from Ru(CO)ₙ(PH3), in the gas"], "method": {"program": "PySCF 2.15.1, with density fitting. Our own code converges most of its orbitals, by direct minimisation, moves the atoms, and does some of its sums in a faster order.", "structures": "Relaxed in ωB97X-D3(BJ) and def2-TZVP (def2-SVP on C and H past 12 atoms), with core potentials beyond Kr, and with diffuse s and p functions for an anion. Differences of its forces gave the harmonic vibrations. Hirshfeld's charges and spins rest on spherical, spin-restricted Hartree–Fock atoms in their ground configurations, with fractional fillings.", "search": "A neutral's shapes, conformers and spins were searched with the learned potential OrbMol-v2, and then with DFT. Each ion was relaxed in its likely spins, first in def2-SVP, from the neutral's structure, from forms that the potential proposed and, with up to 8 atoms, from stretched and bent ones. It's the lowest form that any start reached, even if its bonds changed. Other isomers weren't searched for, and may lie lower.", "energies": "Differences of single points on those structures, with all electrons and scalar relativity (X2C), in x2c-TZVPPall with diffuse s, p and d functions (on H, x2c-TZVPall with a diffuse s). Each electronic state is the lowest found in ωB97X-D3(BJ), and the other methods start from it. Open shells are unrestricted, and so is a singlet where that was found to lower it. The main method is ωB97M-V, whose VV10 term is added after convergence, and B2GP-PLYP is a double hybrid. Each species has the spin that is lowest in ωB97M-V, unless all three other functionals put another lower. PBE0, and r²SCAN more so, tend to spread a hole or an extra electron too widely, which makes such ions too stable. An anion counts only if it holds its electron, in ωB97M-V and at its own structure, since the energy of one that doesn't depends on the basis.", "CCSD(T)": "On BHandHLYP's determinant of the same state, in x2c-QZVPPall with diffuse s to f functions (on H, x2c-TZVPPall with diffuse s and p). The empty orbitals are cut to the natural ones with fillings over about 10⁻⁴, and MP2 adds the rest. The valence is correlated, with the outer core of groups 1 to 12 and the filled d shell of groups 13 and 14. It isn't extrapolated to a complete basis.", "shared_terms": "Every method's value includes the same spin–orbit shift, from two-component X2C with Boettger's screening, in a split-valence basis, with 30% exact and 70% non-collinear Slater exchange, whose spin part is scaled where a transition metal's spin would otherwise change. In tests that scaling itself lowered a state by up to 0.14 eV (2% of an ionisation energy), and which states had it isn't recorded. The shift can also miss much of a degenerate level's lowering, which matters most in small radicals of heavy metals. Adiabatic values and thresholds are for 0 K, with the same unscaled zero-point energies. Vertical ones have none. An affinity is positive where the anion lies below the neutral.", "neutrals_whose_search_was_refined_in_PBE0-D3(BJ)_in_dft": ["CO", "PH3"]}, "checks_against_measurements": ["On 24 measured vertical ionisation energies of transition metals' compounds (d⁰ and d¹⁰ halides and oxides, metallocenes and two carbonyls), ωB97M-V is off by a mean of 0.22 eV (2.3%), which passes the limit of 5% that was set beforehand, as do its trends. It had no case like this one, so this counts as unchecked.", "On 23 measured adiabatic ionisation energies of transition metals' compounds (small oxides, carbonyls, Cp compounds and three monofluorides), ωB97M-V is off by a mean of 0.22 eV (2.9%), which passes the limit of 5% that was set beforehand, as do its trends. It had no case like this one, so this counts as unchecked.", "On 36 measured adiabatic electron affinities of transition metals' compounds (mostly oxides and carbonyls, with only two halides), ωB97M-V is off by a mean of 0.20 eV (9.8%), which passes the limit of 12% that was set beforehand, as do its trends. It had no case like this one, so this counts as unchecked.", "On 14 measured vertical detachment energies (two thirds of them of metal halides' closed-shell anions), ωB97M-V is off by a mean of 0.13 eV (2.7%), but that is too few to judge. It gave no value for 1 more. Its mean signed error is -2.0%, and its largest is 0.22 eV. Its differences between related molecules are 17% off, and 5 of the 5 that are clearly not zero have the right sign. The other methods' mean errors are PBE0-D3(BJ) 11.1% on 14, r²SCAN-D4 15.0% on 14, B2GP-PLYP-D3(BJ) 5.4% on 14, CCSD(T) 1.2% on 14.", "On 16 measured thresholds of dissociative ionisation (of halomethanes, three hydrides and three carbonyls), ωB97M-V is off by a mean of 0.25 eV (2.1%), which passes the limit of 3% that was set beforehand, as do its trends. It had no case like this one, so this counts as unchecked.", "Vertical affinities and the other thresholds have no check of their own."], "check_of_the_search": "120 of these molecules, of up to 25 atoms, were drawn at random and calculated again from other starts, with twice the search. Of 63 main-group ones, 59 kept their ionisation energies and adiabatic affinity within 0.05 eV (about 0.5% of an ionisation energy), and in 1 a value changed by over 0.2 eV or only one search found the ion. Of 57 with a transition metal, 54 kept their ionisation energies and adiabatic affinity within 0.05 eV (about 0.5% of an ionisation energy), and in none a value changed by over 0.2 eV or only one search found the ion.", "check_in_a_second_code": "Of 99 adiabatic ionisation energies and affinities, 88 agree within 0.02 eV (about 0.2% of an ionisation energy, or 1% of an affinity), and 9 differ by over 0.1 eV. In 8 of those Psi4's total energies are the higher, as they would be if it stopped in a higher state. The median difference is 0.3 meV. ", "doubts": ["Some of these results are doubtful; see the notes after them."], "ionisation": {"vertical_ionisation_energy": {"eV": {"ωB97M-V": 6.96, "PBE0-D3(BJ)": 7.0, "r²SCAN-D4": 7.16, "B2GP-PLYP-D3(BJ)": 7.11, "CCSD(T)": 6.95}, "agreement": "They agree on its sign, and span 0.21 eV (3% of ωB97M-V's).", "of_which_eV": {"spin–orbit": 0.02}}, "adiabatic_ionisation_energy": {"eV": {"ωB97M-V": 6.5, "PBE0-D3(BJ)": 6.59, "r²SCAN-D4": 6.63, "B2GP-PLYP-D3(BJ)": 6.62, "CCSD(T)": 6.57}, "agreement": "They agree on its sign, and span 0.13 eV (2% of ωB97M-V's).", "of_which_eV": {"zero-point": 0.05, "spin–orbit": 0.03}}, "the_ion's_relaxation_from_the_neutral's_structure_in_ωB97M-V_eV": -0.52, "the_orbital_that_is_emptied_in_ωB97M-V": {"percent_on": {"Ru 4d": 100}, "rms_radius_Å": 1.1, "without_that_electron_it_is_a": "quartet"}}, "attachment": {"vertical_electron_affinity": {"eV": {"ωB97M-V": 0.72, "PBE0-D3(BJ)": 0.78, "r²SCAN-D4": 0.92, "B2GP-PLYP-D3(BJ)": 0.69}, "of_which_eV": {"spin–orbit": 0.01}}, "anion's_vertical_detachment_energy": {"eV": {"PBE0-D3(BJ)": 1.12, "r²SCAN-D4": 1.24, "B2GP-PLYP-D3(BJ)": 1.51, "CCSD(T)": 1.44}, "of_which_eV": {"spin–orbit": 0.0}}, "the_extra_electron's_orbital_in_the_relaxed_anion_in_ωB97M-V": {"percent_on": {"Ru 4d": 50, "Ru 5s": 43}, "rms_radius_Å": 1.9, "without_that_electron_it_is_a": "triplet"}}, "breaking": {"a_threshold_is": "The least energy that an electron has to bring, for two parts at rest in their lowest forms. An ion can appear later than that, since no barrier or rate of breaking is calculated, and attachment happens only at the molecule's resonances, which aren't calculated either. A negative threshold means that the step gives out energy. To break a bond into neutrals or an ion pair, an electron usually has to excite the molecule first, which can take several eV more than the energy given. Only the breaks that are listed were calculated, and another, such as one within a ligand or the loss of H2 or HX, may need less.", "breaks": [{"parts": [{"species": "Ru(PH3)", "name": "(phosphine)ruthenium", "spins": {"Ru(PH3)": "triplet", "Ru(PH3)⁺": "quartet", "Ru(PH3)⁻": "doublet"}, "in_ωB97M-V_eV": {"adiabatic ionisation energy": 6.25}}, {"species": "CO", "name": "carbon monoxide", "spins": {"CO": "singlet", "CO⁺": "doublet"}, "in_ωB97M-V_eV": {"adiabatic ionisation energy": 14.21}, "notes": ["No form of CO⁻ was found that holds its electron and lies less than 1 eV above CO, in ωB97X-D3(BJ) and without zero-point energy."]}], "thresholds": [{"bond dissociation energy at 0 K": "Ru(CO)(PH3) → Ru(PH3) + CO", "eV": {"ωB97M-V": 1.87, "PBE0-D3(BJ)": 2.39, "r²SCAN-D4": 2.67, "B2GP-PLYP-D3(BJ)": 2.3, "CCSD(T)": 2.05}, "agreement": "They agree on its sign, and span 0.80 eV (43% of ωB97M-V's).", "of_which_eV": {"zero-point": -0.07, "spin–orbit": 0.02}}, {"dissociative ionisation": "e⁻ + Ru(CO)(PH3) → Ru(PH3)⁺ + CO + 2 e⁻", "eV": {"ωB97M-V": 8.12, "PBE0-D3(BJ)": 8.53, "r²SCAN-D4": 8.85, "B2GP-PLYP-D3(BJ)": 8.57, "CCSD(T)": 8.35}, "agreement": "They agree on its sign, and span 0.73 eV (9% of ωB97M-V's).", "of_which_eV": {"zero-point": -0.06, "spin–orbit": 0.01}}, {"dissociative ionisation": "e⁻ + Ru(CO)(PH3) → Ru(PH3) + CO⁺ + 2 e⁻", "eV": {"ωB97M-V": 16.08, "PBE0-D3(BJ)": 16.36, "r²SCAN-D4": 16.5, "B2GP-PLYP-D3(BJ)": 16.33, "CCSD(T)": 16.05}, "agreement": "They agree on its sign, and span 0.45 eV (3% of ωB97M-V's).", "of_which_eV": {"zero-point": -0.06, "spin–orbit": 0.02}}, {"of_which_eV": {"zero-point": -0.11, "spin–orbit": 0.0}}, {"eV": {"ωB97M-V": 15.69, "PBE0-D3(BJ)": 15.68, "r²SCAN-D4": 15.51, "B2GP-PLYP-D3(BJ)": 15.74, "CCSD(T)": 15.32}, "agreement": "They agree on its sign, and span 0.42 eV (3% of ωB97M-V's).", "of_which_eV": {"zero-point": -0.1, "spin–orbit": 0.0}}]}, {"parts": [{"species": "Ru(CO)", "name": "carbonylruthenium", "spins": {"Ru(CO)": "triplet", "Ru(CO)⁺": "quartet", "Ru(CO)⁻": "doublet"}, "in_ωB97M-V_eV": {"adiabatic ionisation energy": 7.4}}, {"species": "PH3", "name": "phosphine", "spins": {"PH3": "singlet", "PH3⁺": "doublet"}, "in_ωB97M-V_eV": {"adiabatic ionisation energy": 9.85}, "notes": ["No form of PH3⁻ was found that holds its electron and lies less than 1 eV above PH3, in ωB97X-D3(BJ) and without zero-point energy."]}], "thresholds": [{"bond dissociation energy at 0 K": "Ru(CO)(PH3) → Ru(CO) + PH3", "eV": {"ωB97M-V": 1.22, "PBE0-D3(BJ)": 1.35, "r²SCAN-D4": 1.37, "B2GP-PLYP-D3(BJ)": 1.38, "CCSD(T)": 1.28}, "agreement": "They agree on its sign, and span 0.16 eV (13% of ωB97M-V's).", "of_which_eV": {"zero-point": -0.08, "spin–orbit": 0.0}}, {"dissociative ionisation": "e⁻ + Ru(CO)(PH3) → Ru(CO)⁺ + PH3 + 2 e⁻", "eV": {"ωB97M-V": 8.62, "PBE0-D3(BJ)": 8.94, "r²SCAN-D4": 9.16, "B2GP-PLYP-D3(BJ)": 9.06, "CCSD(T)": 8.81}, "agreement": "They agree on its sign, and span 0.54 eV (6% of ωB97M-V's).", "of_which_eV": {"zero-point": -0.08, "spin–orbit": 0.02}}, {"dissociative ionisation": "e⁻ + Ru(CO)(PH3) → Ru(CO) + PH3⁺ + 2 e⁻", "eV": {"ωB97M-V": 11.07, "PBE0-D3(BJ)": 11.07, "r²SCAN-D4": 11.04, "B2GP-PLYP-D3(BJ)": 11.06, "CCSD(T)": 11.09}, "agreement": "They agree on its sign, and span 0.05 eV (0% of ωB97M-V's).", "of_which_eV": {"zero-point": -0.1, "spin–orbit": 0.0}}, {"eV": {"ωB97M-V": 0.31, "PBE0-D3(BJ)": 0.32, "r²SCAN-D4": 0.17, "B2GP-PLYP-D3(BJ)": 0.31, "CCSD(T)": -0.05}, "of_which_eV": {"zero-point": -0.09, "spin–orbit": -0.01}}, {"eV": {"ωB97M-V": 10.15, "PBE0-D3(BJ)": 10.04, "r²SCAN-D4": 9.84, "B2GP-PLYP-D3(BJ)": 9.99, "CCSD(T)": 9.76}, "agreement": "They agree on its sign, and span 0.39 eV (4% of ωB97M-V's).", "of_which_eV": {"zero-point": -0.1, "spin–orbit": -0.01}}]}], "notes": ["In ωB97M-V the lowest dissociative ionisation here is e⁻ + Ru(CO)(PH3) → Ru(PH3)⁺ + CO + 2 e⁻, at 8.12 eV. It's the lowest in the other methods too.", "In ωB97M-V the lowest dissociative attachment here is e⁻ + Ru(CO)(PH3) → Ru(CO)⁻ + PH3, at 0.31 eV. It's the lowest in the other methods too."]}, "structures": [{"species": "Ru(CO)(PH3)", "spin": "triplet", "⟨S²⟩_in_ωB97M-V": 2.01, "spins_relaxed": ["singlet", "triplet"], "electronic_energies_of_other_low_spins_over_this_one_eV": {"singlet": {"ωB97M-V": 0.1, "PBE0-D3(BJ)": 0.05, "r²SCAN-D4": -0.04, "B2GP-PLYP-D3(BJ)": -0.29}}, "starts_relaxed": {"by the learned potential": 30, "by DFT": 12}, "in_ωB97X-D3(BJ)": {"parts": [{"part": "Ru", "count": 1, "Hirshfeld_charge_e": 0.05, "Hirshfeld_spin": 1.94}, {"part": "CO", "count": 1, "distances_Å": {"Ru–C": 1.893}, "Hirshfeld_charge_e": -0.17, "Hirshfeld_spin": 0.01}, {"part": "PH3", "count": 1, "distances_Å": {"Ru–P": 2.359}, "Hirshfeld_charge_e": 0.12, "Hirshfeld_spin": 0.05}], "angles_degrees": {"C–Ru–P": [177]}, "zero_point_energy_eV": 0.954, "harmonic_wavenumbers_cm⁻¹": "34 57 292 352 355 466 496 502 1041 1146 1148 2080 2472 2475 2478", "atoms_Å": "Ru 0.000 0.000 0.000; C 1.024 0.787 1.384; O 1.633 1.282 2.221; P -1.331 -0.880 -1.737; H -1.311 -0.274 -3.011; H -2.734 -0.920 -1.593; H -1.175 -2.209 -2.184"}}, {"species": "Ru(CO)(PH3)⁺", "spin": "doublet", "⟨S²⟩_in_ωB97M-V": 0.75, "spins_relaxed": ["doublet", "quartet"], "electronic_energies_of_other_low_spins_over_this_one_eV": {"quartet": {"ωB97M-V": 0.27, "PBE0-D3(BJ)": 0.31, "r²SCAN-D4": 0.48}}, "starts_relaxed": {"by the learned potential": 36, "by DFT": 9}, "in_ωB97X-D3(BJ)": {"parts": [{"part": "Ru", "count": 1, "Hirshfeld_charge_e": 0.55, "Hirshfeld_spin": 0.99}, {"part": "CO", "count": 1, "distances_Å": {"Ru–C": 1.833}, "Hirshfeld_charge_e": 0.04, "Hirshfeld_spin": 0.0}, {"part": "PH3", "count": 1, "distances_Å": {"Ru–P": 2.235}, "Hirshfeld_charge_e": 0.41, "Hirshfeld_spin": 0.01}], "angles_degrees": {"C–Ru–P": [87]}, "zero_point_energy_eV": 1.004, "harmonic_wavenumbers_cm⁻¹": "72 119 371 410 478 506 552 628 1049 1120 1131 2178 2513 2532 2537", "atoms_Å": "Ru 0.000 0.000 0.000; C -0.107 0.803 1.644; O -0.156 1.295 2.664; P 2.192 -0.220 0.377; H 2.572 -0.983 1.491; H 2.907 -0.842 -0.662; H 2.925 0.961 0.570"}}, {"species": "Ru(CO)(PH3)⁻", "spin": "doublet", "⟨S²⟩_in_ωB97M-V": 0.77, "spins_relaxed": ["doublet", "quartet"], "starts_relaxed": {"by the learned potential": 22, "by DFT": 7}, "in_ωB97X-D3(BJ)": {"parts": [{"part": "Ru", "count": 1, "Hirshfeld_charge_e": -0.36, "Hirshfeld_spin": 1.06}, {"part": "CO", "count": 1, "distances_Å": {"Ru–C": 1.836}, "Hirshfeld_charge_e": -0.45, "Hirshfeld_spin": -0.07}, {"part": "PH3", "count": 1, "distances_Å": {"Ru–P": 2.243}, "Hirshfeld_charge_e": -0.19, "Hirshfeld_spin": 0.01}], "angles_degrees": {"C–Ru–P": [150]}, "zero_point_energy_eV": 0.919, "harmonic_wavenumbers_cm⁻¹": "59 60 347 360 361 384 484 544 1034 1123 1152 1912 2234 2377 2395", "atoms_Å": "Ru 0.000 0.000 0.000; C 0.903 0.385 1.551; O 1.371 0.512 2.619; P -1.605 -1.135 -1.080; H -2.059 -1.171 -2.446; H -2.928 -1.017 -0.577; H -1.563 -2.552 -0.990"}}], "notes_on_the_results": {"doubts": ["ωB97M-V is 0.41 eV from CCSD(T) for the adiabatic electron affinity (and over 0.35 eV for the anion's vertical detachment energy, the vertical electron affinity and 3 thresholds), so the main value is unsure.", "The methods disagree on the spin of Ru(CO)(PH3): the singlet is lower in r²SCAN-D4 and B2GP-PLYP-D3(BJ), by up to 0.29 eV. The relaxed Ru(CO)(PH3) is taken as the triplet in every method.", "One start of Ru(PH3) rearranged or fell apart, and ended 0.2 eV lower in the search's def2-SVP. The values are for the intact form.", "The quartet of Ru(PH3)⁻ lies too close to its doublet to be sure of its spin.", "In ωB97M-V, Ru(PH3)⁻ is a mixture of spins (⟨S²⟩ is 1.31, against 0.75 for a pure doublet), and no energy is corrected for that.", "In the reference determinant of CCSD(T), Ru(CO)⁻ is a mixture of spins (⟨S²⟩ is 1.14, against 0.75 for a pure doublet), which makes CCSD(T) and B2GP-PLYP-D3(BJ) less sure.", "In the reference determinant of B2GP-PLYP-D3(BJ), Ru(CO)(PH3)⁻ at the neutral's structure is a mixture of spins (⟨S²⟩ is 1.30, against 0.75 for a pure doublet), which makes B2GP-PLYP-D3(BJ) less sure."]}, "run_times": ["search over shapes, conformers and spins, with the learned potential OrbMol-v2, 3 runs (3 to 7 atoms): 12 to 26 s each on 4 vCPUs (AMD EPYC).", "ωB97X-D3(BJ) relaxations of a neutral species, with its vibrations, and its single points in four functionals and with spin–orbit coupling, and its ions at that structure, its Hartree–Fock orbitals and its dipole in small fields, in PySCF, 5 runs (2 to 7 atoms): 21 to 1,706 s each on 4 vCPUs (AMD EPYC).", "CCSD(T) in a quadruple-zeta basis, in PySCF, 6 runs (7 atoms): 427 to 760 s each on 16 vCPUs (AMD EPYC).", "search over the ions' shapes, conformers and spins, with the learned potential OrbMol-v2, 4 runs (3 to 7 atoms): 14 to 30 s each on 4 vCPUs (AMD EPYC, Intel Xeon).", "ωB97X-D3(BJ) relaxations of a cation, with its vibrations, and its single points in four functionals and with spin–orbit coupling, in PySCF, 5 runs (2 to 7 atoms): 25 to 669 s each on 4 vCPUs (AMD EPYC, Intel Xeon).", "ωB97X-D3(BJ) relaxations of an anion, with its vibrations, and its single points in four functionals and with spin–orbit coupling, in PySCF, 3 runs (3 to 7 atoms): 444 to 1,007 s each on 4 vCPUs (AMD EPYC, Intel Xeon).", "CCSD(T) in a quadruple-zeta basis, in PySCF, 6 runs (3 to 5 atoms): 122 to 345 s each on 8 vCPUs (AMD EPYC, Intel Xeon).", "CCSD(T) in a quadruple-zeta basis, in PySCF, 4 runs (2 to 4 atoms): 7 to 11 s each on 4 vCPUs (AMD EPYC).", "ωB97X-D3(BJ) relaxations of an anion, in PySCF, 2 runs (2 to 4 atoms): 14 to 18 s each on 4 vCPUs (AMD EPYC)."]}